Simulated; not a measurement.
{"conductor": "RuAl (CsCl type)", "boundary": "Σ37 (743)[-111] symmetric tilt boundary", "disorientation_deg": 50.6, "series": ["The resistance of grain boundaries in RuAl (CsCl type): symmetric tilt about [-111]", "The resistance of the Σ37 (743)[-111] symmetric tilt boundary in cubic conductors"], "method": "Landauer transmission at zero bias between two semi-infinite perfect crystals, from plane-wave PAW DFT in our DFT code, in r²SCAN, PBEsol and LAK (the meta-GGA of Lebeda, Aschebrock and Kümmel), all on one structure. The junction's potential comes from a slab of 312 atoms, with about 15 Å or more of each crystal, k-points that span 57 Å or more, Fermi–Dirac occupations at 300 K and no search for lower electronic states. Each crystal's potential comes from a bulk run of its own. The plane waves fade out smoothly around 450 eV in r²SCAN, 360 eV in PBEsol and 570 eV in LAK. The conductance per area, G, is averaged over the electrons' energies at 300 K, with the atoms at rest, and is summed over 247 inequivalent k-points in r²SCAN, which the program refined. With G₁ and G₂ the perfect crystals' ballistic conductances, the specific resistance is 1/G − (1/G₁ + 1/G₂)/2, a formula that takes the arriving electrons' directions to be randomised. 1 fΩ m² is 10⁻¹⁵ Ω m². In r²SCAN, PBEsol and LAK we left out the program's second self-consistent run, at 300 K and on refined k-points.", "structure_found_by": "The clean boundary is flat, ordered and at 0 K. 478 trials on interatomic potentials, ranked by the learned potential PET-MAD, proposed its forms, at the crystal's own composition. r²SCAN relaxed the best in a periodic bicrystal, whose boundaries are about 12 Å apart, and this is the lowest that ended soundly, or the simplest that ties with it. It was then set between two perfect crystals at r²SCAN's lattice, which were held at the offset of that bicrystal's grains, and r²SCAN relaxed the 24 Å between them again, in a slab with about 7 Å or more of each.", "tests": "On 15 ordered grain boundaries in 11 conductors, 25 Å of each crystal in the slab changed the resistance by at most 0.5%. Relaxing a region about 10 Å thicker around each of those boundaries changed its resistance by at most 2%. As a second code, SIESTA with TBtrans repeated 200 of our smaller ordered boundaries in PBEsol, on the same structures and by the same formula. Of those, 95 had a guest, and 183 were drawn at random. It gave no result on 2 more. Our DFT code's whole resistance differed from SIESTA's by a median 1.3%, and by at most 20%.", "lab_check": "We found no usable measurement of the resistance of a boundary or fault in such a compound. On elemental metals' clean boundaries this method missed its lab check, as in earlier studies, since real polycrystals resisted up to several times as much.", "doubts": ["Some of these results are doubtful; see the notes after them."], "results": {"r²SCAN": {"specific_resistance_fOhm_m2": 0.771, "conductance_per_fOhm_m2": 0.6656, "perfect_crystal's_ballistic_conductance_per_fOhm_m2": 1.37, "percent_of_channels_reflected": 51.3, "program's_estimate_of_the_k_sum's_error_in_the_conductance_percent": 0.8}, "PBEsol": {"specific_resistance_fOhm_m2": 0.739, "conductance_per_fOhm_m2": 0.6799, "perfect_crystal's_ballistic_conductance_per_fOhm_m2": 1.37, "percent_of_channels_reflected": 50.3, "program's_estimate_of_the_k_sum's_error_in_the_conductance_percent": 0.7}, "LAK": {"specific_resistance_fOhm_m2": 0.815, "conductance_per_fOhm_m2": 0.6463, "perfect_crystal's_ballistic_conductance_per_fOhm_m2": 1.37, "percent_of_channels_reflected": 52.7, "program's_estimate_of_the_k_sum's_error_in_the_conductance_percent": 0.7}}, "range_across_methods_as_percent_of_their_mean": 9.7, "resistivity_that_one_such_boundary_across_a_line_every_10_nm_would_add_uOhm_cm": {"r²SCAN": 7.71, "PBEsol": 7.39, "LAK": 8.15}, "copper_calculated_likewise": {"boundary": "Σ5 (210)[001] symmetric tilt boundary", "specific_resistance_fOhm_m2": {"r²SCAN": 0.142, "PBEsol": 0.14, "LAK": 0.146}, "this_boundary's_over_that": {"r²SCAN": 5.4, "PBEsol": 5.3, "LAK": 5.6}}, "the_boundary": {"about": "In r²SCAN, for the clean boundary in the periodic bicrystal. A bond joins unlike atoms within 3.23 Å. An atom is disturbed if its neighbours lie, as a root mean square, over a tenth of the shortest bond from their places in either grain. The grains are distorted even in their middles, so the bicrystal's two boundaries interact. ", "lattice_constants_A": [2.983, 2.983, 2.983], "energy_J_m2": 1.372, "excess_volume_A3_per_A2": 0.19, "repeat's_area_A2": 76.5, "the_boundary's_plane_is": "a mirror", "disturbed_atoms_per_nm2": 36.6, "net_bonds_missing_per_nm2": 13.1, "shortest_distances_A": {"bicrystal": {"Al–Al": 2.62, "Al–Ru": 2.42, "Ru–Ru": 2.5}, "bulk": {"Al–Al": 2.98, "Al–Ru": 2.58, "Ru–Ru": 2.98}}}, "its_electrons": {"method": "r²SCAN", "percent_reflected_at_0.15_eV_below_the_Fermi_level_at_it_and_0.15_eV_above": [51, 51, 51], "least_and_most_Bader_charge_e": {"between_the_crystals": {"Al": [1.87, 2.15], "Ru": [-2.3, -1.57]}, "in_the_lower_crystal": {"Al": 2.12, "Ru": -2.12}}}, "structure": {"repeat_in_the_plane_A": [[5.1668, 0.0, 0.0], [1.7223, 14.8154, 0.0]], "lower_crystal": {"fills_the_heights_below_A": 0.096, "vectors_A": [[-5.1668, 0.0, 0.0], [-1.7223, -14.8154, 0.0], [0.0, -4.2044, 0.3468]], "atoms_A": [["Ru", -0.861, -0.2, 3.737], ["Al", 0.0, 0.0, 6.164]]}, "atoms_between_A": [["Al", 3.447, 12.217, 0.263], ["Ru", 6.034, 12.213, 0.256], ["Al", 3.437, 8.002, 0.61], ["Ru", 6.023, 8.0, 0.61], ["Al", 3.452, 3.805, 0.969], ["Ru", 0.868, 3.804, 0.971], ["Al", 5.166, 14.421, 1.303], ["Ru", 2.583, 14.424, 1.307], ["Al", 5.154, 10.208, 1.635], ["Ru", 2.573, 10.206, 1.638], ["Al", 5.177, 5.998, 2.016], ["Ru", 2.591, 5.997, 2.016], ["Al", 5.177, 1.815, 2.36], ["Ru", 2.591, 1.814, 2.36], ["Al", 1.715, 12.42, 2.676], ["Ru", 4.3, 12.421, 2.679], ["Al", 1.704, 8.192, 3.025], ["Ru", 4.289, 8.191, 3.027], ["Al", 1.732, 4.007, 3.416], ["Ru", 4.312, 4.007, 3.416], ["Al", 3.443, 14.634, 3.729], ["Ru", 6.025, 14.637, 3.727], ["Al", 3.412, 10.399, 4.035], ["Ru", 6.001, 10.404, 4.036], ["Al", 3.459, 6.188, 4.469], ["Ru", 0.87, 6.188, 4.466], ["Al", 3.462, 2.024, 4.809], ["Ru", 0.873, 2.024, 4.806], ["Al", 5.161, 12.632, 5.087], ["Ru", 2.579, 12.626, 5.082], ["Al", 5.129, 8.376, 5.426], ["Ru", 2.55, 8.374, 5.436], ["Al", 5.183, 4.209, 5.878], ["Ru", 2.594, 4.206, 5.876], ["Al", -0.007, 0.03, 6.152], ["Ru", 2.578, 0.035, 6.148], ["Al", 1.682, 10.594, 6.413], ["Ru", 4.273, 10.599, 6.41], ["Ru", 4.322, 6.372, 6.937], ["Al", 1.755, 6.365, 6.949], ["Ru", 4.329, 2.239, 7.268], ["Al", 1.757, 2.241, 7.28], ["Al", 3.457, 12.844, 7.484], ["Ru", 6.039, 12.827, 7.481], ["Al", 3.386, 8.558, 7.805], ["Ru", 5.974, 8.549, 7.817], ["Ru", 0.885, 4.406, 8.369], ["Al", 3.466, 4.403, 8.378], ["Al", 3.458, 0.243, 8.557], ["Ru", 0.879, 0.246, 8.569], ["Al", 5.138, 10.793, 8.743], ["Ru", 2.575, 10.798, 8.76], ["Al", 5.221, 6.531, 9.466], ["Ru", 2.638, 6.567, 9.504], ["Al", 5.223, 2.429, 9.737], ["Al", 1.795, 13.067, 9.837], ["Ru", 2.643, 2.411, 9.806], ["Ru", 4.382, 13.045, 9.894], ["Al", 1.611, 8.786, 10.086], ["Ru", 4.221, 8.79, 10.18], ["Al", 1.741, 4.583, 10.853], ["Al", 1.748, 0.373, 10.96], ["Ru", 4.362, 4.576, 10.974], ["Al", 3.485, 11.063, 11.028], ["Ru", 4.354, 0.403, 11.063], ["Ru", 6.084, 11.049, 11.082], ["Al", 3.468, 6.563, 12.328], ["Al", 3.355, 2.55, 12.328], ["Al", 5.091, 13.17, 12.328], ["Al", 5.281, 9.041, 12.328], ["Ru", 0.888, 6.672, 12.328], ["Ru", 0.786, 2.504, 12.328], ["Ru", 2.521, 13.119, 12.328], ["Ru", 2.658, 8.975, 12.328], ["Ru", 6.084, 11.049, 13.575], ["Ru", 4.354, 0.403, 13.594], ["Al", 3.485, 11.063, 13.629], ["Ru", 4.362, 4.576, 13.683], ["Al", 1.748, 0.373, 13.697], ["Al", 1.741, 4.583, 13.804], ["Ru", 4.221, 8.79, 14.477], ["Al", 1.611, 8.786, 14.571], ["Ru", 4.382, 13.045, 14.762], ["Al", 1.795, 13.067, 14.82], ["Ru", 2.643, 2.411, 14.851], ["Al", 5.223, 2.429, 14.92], ["Ru", 2.638, 6.567, 15.153], ["Al", 5.221, 6.531, 15.191], ["Ru", 2.575, 10.798, 15.896], ["Al", 5.138, 10.793, 15.914], ["Ru", 0.879, 0.246, 16.087], ["Al", 3.458, 0.243, 16.1], ["Al", 3.466, 4.403, 16.279], ["Ru", 0.885, 4.406, 16.288], ["Ru", 5.974, 8.549, 16.84], ["Al", 3.386, 8.558, 16.852], ["Ru", 6.039, 12.827, 17.176], ["Al", 3.457, 12.844, 17.173], ["Al", 1.757, 2.241, 17.377], ["Ru", 4.329, 2.239, 17.389], ["Al", 1.755, 6.365, 17.707], ["Ru", 4.322, 6.372, 17.72], ["Al", 1.682, 10.594, 18.243], ["Ru", 4.273, 10.599, 18.247], ["Al", -0.007, 0.03, 18.505], ["Ru", 2.578, 0.035, 18.509], ["Al", 5.183, 4.209, 18.779], ["Ru", 2.594, 4.206, 18.78], ["Al", 5.129, 8.376, 19.231], ["Ru", 2.55, 8.374, 19.221], ["Al", 5.161, 12.632, 19.57], ["Ru", 2.579, 12.626, 19.575], ["Al", 3.462, 2.024, 19.848], ["Ru", 0.873, 2.024, 19.851], ["Al", 3.459, 6.188, 20.188], ["Ru", 0.87, 6.188, 20.191], ["Al", 3.412, 10.399, 20.622], ["Ru", 6.001, 10.404, 20.62], ["Al", 3.443, 14.634, 20.928], ["Ru", 6.025, 14.637, 20.93], ["Al", 1.732, 4.007, 21.241], ["Ru", 4.312, 4.007, 21.24], ["Al", 1.704, 8.192, 21.632], ["Ru", 4.289, 8.191, 21.63], ["Al", 1.715, 12.42, 21.981], ["Ru", 4.3, 12.421, 21.978], ["Al", 5.177, 1.815, 22.297], ["Ru", 2.591, 1.814, 22.296], ["Al", 5.177, 5.998, 22.641], ["Ru", 2.591, 5.997, 22.641], ["Al", 5.154, 10.208, 23.022], ["Ru", 2.573, 10.206, 23.019], ["Al", 5.166, 14.421, 23.354], ["Ru", 2.583, 14.424, 23.35], ["Al", 3.452, 3.805, 23.688], ["Ru", 0.868, 3.804, 23.686], ["Al", 3.437, 8.002, 24.047], ["Ru", 6.023, 8.0, 24.047], ["Al", 3.447, 12.217, 24.394], ["Ru", 6.034, 12.213, 24.401]], "upper_crystal": {"fills_the_heights_above_A": 24.561, "vectors_A": [[5.1668, 0.0, 0.0], [1.7223, 14.8154, 0.0], [0.0, 4.2044, 0.3468]], "atoms_A": [["Ru", 0.861, 0.2, 16.065], ["Al", 0.0, 0.0, 18.493]]}}, "notes_on_the_results": {"doubts": ["The bicrystal in which it was searched was distorted even in its grains' middles, so thicker grains may have another form.", "In the transmission's longer slab r²SCAN leaves a force of 0.11 eV/Å on a relaxed atom."]}, "run_times": ["r²SCAN relaxation between two leads, in our DFT code (220 atoms): 419 s on 32 vCPUs (Intel Xeon).", "r²SCAN transmission in our DFT code (312 atoms): 342 s on one H100.", "PBEsol transmission in our DFT code (312 atoms): 374 s on one H100.", "LAK transmission in our DFT code (312 atoms): 417 s on one H100."]}